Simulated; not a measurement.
{"formula": "Rb2ZrAs2", "space_group": "Ibam", "property": "refractive index and optical absorption", "method": {"name": "r²SCAN+rVV10 by independent particles, moved to HSE06's gap, without excitons, local fields, phonons or spin–orbit coupling", "program": "dft", "known_error": "In our tests on 54 crystals with direct gaps over 1.2 eV, it missed the refractive index measured below the gap by 3% on average, while Abbe numbers were about a quarter too high, and absorption near the edge was often only half the measured."}, "notes": ["The onsets share the error of HSE06's gap. In our tests on 150 semiconductors to which it gave 1 to 4 eV, HSE06 missed the measured gap by 0.3 eV on average, and was up to about 1 eV too narrow in ionic ones.", "Coordinates of k are in the reciprocal axes of the conventional cell."], "caution": "Some of these results are doubtful; see the notes after them.", "values": {"refractive_index_at_long_wavelengths": 2.56, "electronic_permittivity": 6.57, "refractive_index_at_589_nm": 2.39, "refractive_index_at_589_nm_by_polarisation": {"along a": 2.64, "along b": 2.66, "along c": 1.88}, "birefringence_at_long_wavelengths": 0.761, "birefringence_at_589_nm": 0.778, "abbe_number": null, "onset_of_direct_absorption_at_1_per_μm_eV": 1.34, "onset_above_band_gap_eV": 0.14, "onset_of_direct_absorption_at_10_per_μm_eV": 1.59, "direct_absorption_at_589_nm_per_μm": 15, "efficiency_of_an_ideal_solar_cell_0.5_μm_thick_by_direct_absorption_percent": 29.3}, "structure": {"cell": {"a": 7.592, "b": 13.847, "c": 6.907}, "sites": [["Rb", "8j", 0.1402, 0.347, 0], ["Zr", "4a", 0, 0, 0.25], ["As", "8j", 0.1854, 0.0986, 0]], "relaxed_in": "r²SCAN+rVV10", "starting_structure": "a calculated one from the Alexandria database"}, "ground_state": {"method": "r²SCAN+rVV10", "program": "dft", "energy_above_hull_meV_per_atom": 8, "magnetic_order": "none"}, "notes_on_the_results": {"notes": ["Every transition is moved up by 0.28 eV, which makes the least direct gap 1.20 eV, as in HSE06. That is also its band gap.", "The transition across r²SCAN+rVV10's least direct gap, at the zone-boundary point k = (0, 1, 0), is forbidden or nearly so: its Kane energy 2|p|²/m is under 0.01 eV. The first transition at that point whose mean Kane energy is 1 eV or more lies 0.14 eV higher.", "Some polarisation reaches 1 per μm at 1.33 eV, and at 1.88 eV all of them do, a spread of 0.55 eV. By axis, it is first reached at 1.88 eV along a, 1.38 eV along b and 1.33 eV along c.", "Up to 8 eV, the mean ε₂, smoothed by 0.1 eV, has peaks of 5.3 at 1.7 eV, 8.2 at 3.6 eV, 8.1 at 4.0 eV and 7.4 at 5.2 eV.", "Light of 589 nm lies above the direct gap, so the index there is the real part of a complex one, which we haven't tested and which can change fast with the wavelength. The mean index rises by 0.0848 from 656 to 486 nm, for an Abbe number of 16.4, which doesn't count, since the crystal absorbs at or near those wavelengths.", "Sunlight (AM1.5G) offers 39.8 mA/cm² above the band gap of 1.20 eV, of which a film 500 nm thick on a mirror, with no reflection at its front, absorbs 35.1. With only the radiative loss of a perfect absorber with that gap, a film's efficiency would be 29.3%.", "The remaining notes are on the crystal's structure and ground state.", "At its size, the gap in r²SCAN+rVV10 is typically 20 to 40% too narrow, by our tests, and can be under half the real one."]}, "run_times": {"this_property": ["HSE06 single point with band energies (10 atoms, 48 k-points, bands at 4 k-points): 28 s on 16 vCPUs (AMD EPYC).", "r²SCAN+rVV10 single point with independent-particle optics (10 atoms, 96 k-points, 48-point k-mesh for the optics, 132 bands, k·p interpolation between the k-points): 74 s on 4 vCPUs (AMD EPYC).", "r²SCAN+rVV10 single point with independent-particle optics (10 atoms, 96 k-points, 1 k-point for the optics, 28 empty bands): 42 s on 4 vCPUs (AMD EPYC).", "Together these used 15 vCPU-minutes."]}}